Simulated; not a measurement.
{"material": "amorphous SiO₂/largely crystalline HfO₂ with an oxide layer of 75% Lu and 25% Be", "family": "dipole layers between amorphous silica and largely crystalline hafnia", "design": {"dopant": "Lu", "codopant": "Be", "share": 25}, "added_cations_1e14_per_cm2": {"Be": 1.81, "Lu": 5.44}, "method": "Learned potentials made this structure. NEP89 quenched the two films, and PET-MAD relaxed them, and then, with every mass set to 25 u, melted the middle of the stack at 5000 K, held it at 3200 K for 4.5 ps, cooled it to 1400 K in 9 ps and then to 100 K, and relaxed it. r²SCAN at 500 eV (PAW, Γ point, dipole correction) then relaxed it for up to 12 steps, towards 0.12 eV/Å. Atoms tagged 0 stayed where the potentials put them, and those tagged 2 moved as one body. The undoped stacks' and crystalline oxides' values were calculated beforehand in the DFT code, with the same PAW files. A threshold shift is the vacuum step of a blank, which is the same stack with a layer of HfO₂, less this stack's.", "check_against_measurements": "This method missed its check: for six elements, differences between mean shifts were 0.32 V off, where 0.25 was allowed and predicting no change gives 0.44. That supports a large change's direction, and not its size. The other quantities are unchecked. No measured shift was compared for Be. No measured shift was compared for Lu.", "limits": "There is no silicon channel, gate metal or fixed charge, and the layer was put at the interface by hand. The potentials have no explicit long-range electrostatics. PET-MAD's energies favour large dipoles more than r²SCAN's do, so it probably exaggerates differences between layers. The slab's free faces can set its gap. The melt's height is fixed by an assumed volume for each oxide, which the added thickness mostly repeats.", "note": "This is one small glass. Its step scatters from glass to glass by 0.6 to 1.2 V, depending on the layer, so only the mean of many is a prediction. A state's shares are as the DFT code divides it among the atoms, and another division would give other shares.", "zero_of_the_shifts": "The blank only adds HfO₂ to HfO₂, which should shift nothing, yet its vacuum step lies 0.26 ± 0.05 V from that of the stack with no layer, for an unknown cause. So the zero of these shifts is unsure by about that much, and those from the blank were mostly more negative than the measured ones. This layer's mean shift is negative from the blank and positive from the stack with no layer, so the calculation doesn't show which way it moves a threshold.", "threshold_shift_of_all_cells_V": {"mean": -0.246, "standard_error": 0.077, "cells": 128, "mean_from_the_stack_with_no_layer": 0.019}, "r2SCAN": {"vacuum_step_hafnia_less_silica_eV": -0.007, "slab_gap_eV": 3.965, "highest_filled_state_shares": {"O": 0.95, "Si": 0.0, "Hf": 0.05, "Lu": 0.0, "Be": 0.0}, "lowest_empty_state_shares": {"O": 0.62, "Si": 0.16, "Hf": 0.09, "Lu": 0.12, "Be": 0.02}, "threshold_shift_V": -1.784, "largest_force_left_eV_per_angstrom": 0.286, "dopants": {"Be": {"effective_coordination_number": 2.94, "oxygen_bond_angstrom": 1.55, "share_of_its_oxygens_on_Si": 0.5, "share_of_its_oxygens_on_Hf": 0.5}, "Lu": {"effective_coordination_number": 4.82, "oxygen_bond_angstrom": 2.2, "share_of_its_oxygens_on_Si": 0.71, "share_of_its_oxygens_on_Hf": 0.38}}, "Si_O_Si_bridges": 36, "oxygens_on_one_Si": 23, "O_O_bonds": 0}, "structure_from_the_learned_potentials": {"cell_angstrom": [10.5, 10.5, 29.0], "elements": "O O Si O Si O Si O O O O Si O Si O O Si O O O O O O Si O O O O Si O O O Si Si Si O O Si O O Si O Si O O Si Si O O Si O Si Si O Si Si O O O O O O O O O O O Si O O Si Si Hf O O Hf O Hf Hf O O O O O O Hf O Hf O O O O O Hf Hf O Hf Hf O O Hf Hf O O Hf Hf Hf O O Hf O Hf O O O O O O Hf Hf O O O Hf O Hf O O O O O O O O O O O O Hf O O O Hf Hf O Lu O Be Lu O Lu O O Be O Lu O O O O O Lu Lu", "tags": "1110001100010010101011111100111101111010010011000101000010111001101101012222221122122222112122221221112112112121112222121212112111211111211211211111111111111111111", "positions_angstrom": [[7.374, 2.604, 10.524], [3.311, 5.803, 10.03], [8.514, 6.14, 10.912], [10.055, 2.446, 9.162], [4.059, 4.326, 6.212], [10.076, 6.903, 8.003], [2.622, 7.045, 10.856], [9.877, 1.656, 12.537], [9.13, 8.247, 6.125], [6.52, 6.773, 7.967], [8.006, 0.011, 6.057], [4.67, 9.462, 10.915], [5.602, 4.932, 6.146], [1.937, 6.441, 5.904], [1.285, 7.432, 9.95], [5.473, 0.71, 6.794], [6.384, 4.641, 12.603], [7.048, 4.171, 8.198], [6.203, 6.324, 17.279], [9.766, 10.467, 7.91], [9.015, 0.344, 10.349], [5.665, 8.482, 10.079], [4.27, 0.49, 10.331], [3.911, 1.788, 9.414], [5.317, 2.38, 8.85], [9.436, 6.445, 12.209], [3.003, 5.303, 5.366], [2.064, 6.485, 7.529], [9.272, 0.238, 12.0], [1.306, 4.163, 16.504], [1.181, 4.491, 8.975], [5.264, 3.68, 12.033], [3.913, 1.186, 6.638], [8.208, 9.653, 18.557], [6.79, 2.881, 9.117], [4.096, 7.314, 15.381], [2.156, 6.66, 12.325], [9.46, 9.825, 6.42], [6.733, 10.146, 18.221], [7.665, 1.368, 8.251], [1.809, 9.397, 6.161], [8.041, 7.426, 9.949], [6.841, 5.403, 7.143], [6.835, 9.361, 8.17], [7.754, 0.138, 12.657], [10.452, 3.893, 9.861], [6.793, 7.977, 9.025], [0.389, 10.054, 5.636], [3.007, 0.001, 5.929], [3.393, 8.811, 15.556], [3.948, 2.685, 5.92], [2.803, 4.508, 9.157], [1.074, 7.456, 8.364], [0.328, 6.162, 5.599], [9.141, 1.09, 8.926], [9.542, 6.713, 6.477], [4.569, 9.876, 15.989], [3.537, 4.511, 7.692], [5.348, 9.97, 12.297], [0.673, 6.69, 14.943], [9.243, 4.984, 9.971], [3.166, 1.264, 8.084], [1.465, 8.93, 7.724], [0.553, 3.608, 11.296], [3.379, 8.5, 10.972], [2.218, 7.992, 5.399], [10.181, 9.493, 12.374], [0.788, 2.615, 16.178], [8.254, 5.712, 6.364], [3.151, 3.1, 9.948], [6.946, 0.243, 7.3], [0.693, 2.651, 12.601], [9.786, 8.735, 23.197], [2.782, 2.237, 21.628], [8.031, 4.641, 23.624], [8.035, 0.827, 22.108], [9.781, 2.24, 21.625], [4.533, 0.827, 22.112], [4.558, 5.266, 18.146], [8.474, 9.05, 20.021], [2.783, 7.485, 21.612], [1.034, 9.879, 23.629], [3.154, 3.847, 18.718], [8.037, 9.884, 23.63], [9.785, 4.958, 21.809], [6.285, 8.736, 23.201], [6.283, 10.212, 21.819], [1.036, 6.073, 22.092], [7.489, 3.587, 13.326], [8.769, 3.383, 18.339], [4.531, 9.883, 23.634], [0.835, 3.434, 19.734], [9.789, 7.486, 21.609], [2.785, 3.491, 23.21], [6.284, 3.494, 23.205], [8.032, 2.198, 23.581], [6.307, 2.288, 19.416], [9.783, 3.492, 23.207], [9.786, 10.212, 21.813], [7.094, 5.574, 11.487], [6.246, 6.973, 15.185], [9.857, 1.955, 19.437], [4.536, 2.196, 23.585], [7.972, 1.384, 19.999], [7.813, 5.326, 18.052], [1.034, 0.826, 22.107], [9.71, 7.531, 19.557], [4.232, 6.272, 19.85], [1.034, 7.437, 23.567], [1.238, 4.885, 18.486], [1.035, 4.635, 23.625], [2.581, 2.071, 19.468], [2.678, 9.306, 14.205], [1.041, 6.308, 19.952], [6.284, 4.959, 21.804], [8.037, 7.443, 23.563], [6.28, 2.238, 21.625], [2.786, 4.956, 21.811], [2.793, 7.693, 19.419], [8.035, 6.076, 22.09], [7.603, 4.03, 16.227], [4.536, 4.64, 23.625], [8.252, 6.086, 19.835], [2.784, 8.734, 23.2], [0.883, 8.678, 18.924], [0.999, 10.195, 17.519], [1.03, 2.192, 23.582], [2.854, 0.72, 17.995], [1.014, 0.845, 20.001], [0.66, 1.917, 17.684], [6.286, 7.488, 21.611], [4.257, 4.549, 16.193], [9.994, 6.041, 17.783], [2.671, 6.259, 17.729], [8.606, 8.221, 17.762], [9.695, 2.762, 15.778], [4.538, 7.442, 23.563], [8.337, 6.5, 15.387], [4.759, 10.457, 17.886], [2.784, 10.21, 21.816], [10.43, 9.354, 16.052], [4.575, 1.327, 19.879], [4.535, 6.074, 22.09], [9.854, 7.5, 16.233], [5.648, 1.941, 17.497], [2.568, 5.693, 15.466], [6.688, 8.494, 14.152], [6.677, 9.552, 13.082], [3.132, 0.88, 14.033], [9.429, 0.219, 18.214], [9.119, 4.476, 14.388], [6.219, 4.248, 18.911], [5.108, 1.777, 14.183], [8.664, 3.105, 16.825], [1.766, 1.586, 15.461], [5.691, 3.112, 15.667], [4.135, 9.012, 19.094], [0.516, 3.725, 13.823], [2.39, 8.794, 16.83], [5.928, 5.513, 13.926], [2.049, 1.811, 12.591], [6.291, 1.837, 12.365], [0.472, 7.696, 12.977]]}, "structure_after_r2SCAN": {"cell_angstrom": [10.5, 10.5, 29.0], "elements": "O O Si O Si O Si O O O O Si O Si O O Si O O O O O O Si O O O O Si O O O Si Si Si O O Si O O Si O Si O O Si Si O O Si O Si Si O Si Si O O O O O O O O O O O Si O O Si Si Hf O O Hf O Hf Hf O O O O O O Hf O Hf O O O O O Hf Hf O Hf Hf O O Hf Hf O O Hf Hf Hf O O Hf O Hf O O O O O O Hf Hf O O O Hf O Hf O O O O O O O O O O O O Hf O O O Hf Hf O Lu O Be Lu O Lu O O Be O Lu O O O O O Lu Lu", "tags": "1110001100010010101011111100111101111010010011000101000010111001101101012222221122122222112122221221112112112121112222121212112111211111211211211111111111111111111", "positions_angstrom": [[7.467, 2.591, 10.482], [3.252, 5.718, 10.07], [8.463, 6.152, 10.763], [10.055, 2.446, 9.162], [4.059, 4.326, 6.212], [10.076, 6.903, 8.003], [2.552, 6.934, 10.91], [9.863, 1.695, 12.474], [9.13, 8.247, 6.125], [6.52, 6.773, 7.967], [8.006, 0.011, 6.057], [4.612, 9.371, 10.904], [5.602, 4.932, 6.146], [1.937, 6.441, 5.904], [1.272, 7.395, 9.957], [5.473, 0.71, 6.794], [6.197, 4.714, 12.235], [7.048, 4.171, 8.198], [5.72, 6.134, 16.866], [9.766, 10.467, 7.91], [8.959, 0.345, 10.328], [5.612, 8.423, 10.041], [4.172, 0.38, 10.298], [3.881, 1.739, 9.443], [5.32, 2.316, 8.932], [9.317, 6.348, 12.131], [3.003, 5.303, 5.366], [2.064, 6.485, 7.529], [9.175, 0.289, 11.97], [0.983, 3.922, 16.174], [1.165, 4.471, 8.891], [5.189, 3.642, 11.629], [3.913, 1.186, 6.638], [7.632, 9.393, 18.095], [6.785, 2.884, 9.125], [3.695, 7.137, 15.007], [2.016, 6.5, 12.362], [9.46, 9.825, 6.42], [6.142, 9.773, 17.706], [7.665, 1.368, 8.251], [1.809, 9.397, 6.161], [8.1, 7.52, 9.892], [6.841, 5.403, 7.143], [6.835, 9.361, 8.17], [7.673, 0.188, 12.654], [10.411, 3.925, 9.763], [6.793, 7.977, 9.025], [0.389, 10.054, 5.636], [3.007, 0.001, 5.929], [2.94, 8.567, 15.223], [3.948, 2.685, 5.92], [2.777, 4.457, 9.138], [1.074, 7.456, 8.364], [0.328, 6.162, 5.599], [9.141, 1.09, 8.926], [9.542, 6.713, 6.477], [4.001, 9.794, 15.519], [3.537, 4.511, 7.692], [5.271, 9.893, 12.274], [0.204, 6.314, 14.633], [9.222, 5.029, 9.815], [3.166, 1.264, 8.084], [1.465, 8.93, 7.724], [0.441, 3.692, 11.24], [3.356, 8.359, 11.059], [2.218, 7.992, 5.399], [10.053, 9.514, 12.273], [0.379, 2.45, 15.712], [8.254, 5.712, 6.364], [3.073, 3.044, 9.915], [6.946, 0.243, 7.3], [0.745, 2.598, 12.408], [9.205, 8.516, 22.786], [2.201, 2.019, 21.217], [7.45, 4.423, 23.213], [7.454, 0.609, 21.698], [9.199, 2.021, 21.214], [3.952, 0.609, 21.701], [4.003, 5.157, 17.744], [7.901, 8.827, 19.572], [2.202, 7.267, 21.201], [0.453, 9.661, 23.218], [2.733, 3.648, 18.362], [7.456, 9.665, 23.219], [9.203, 4.74, 21.398], [5.704, 8.518, 22.79], [5.702, 9.994, 21.409], [0.455, 5.854, 21.681], [7.337, 3.784, 13.02], [8.406, 3.226, 17.816], [3.95, 9.664, 23.224], [0.339, 3.172, 19.205], [9.208, 7.267, 21.198], [2.204, 3.272, 22.799], [5.702, 3.276, 22.794], [7.451, 1.979, 23.17], [5.698, 2.122, 19.096], [9.201, 3.273, 22.796], [9.204, 9.994, 21.402], [6.97, 5.608, 11.109], [5.843, 6.859, 14.862], [9.295, 1.727, 18.93], [3.954, 1.977, 23.174], [7.389, 1.212, 19.519], [7.293, 5.064, 17.64], [0.453, 0.608, 21.696], [9.154, 7.3, 19.162], [3.729, 6.091, 19.488], [0.453, 7.218, 23.157], [0.762, 4.717, 18.061], [0.453, 4.417, 23.214], [2.054, 1.887, 19.088], [2.146, 9.03, 13.872], [0.475, 6.095, 19.576], [5.703, 4.74, 21.393], [7.456, 7.225, 23.152], [5.698, 2.02, 21.214], [2.205, 4.737, 21.4], [2.23, 7.488, 19.063], [7.454, 5.858, 21.679], [7.009, 3.778, 15.909], [3.954, 4.421, 23.215], [7.706, 5.852, 19.426], [2.203, 8.516, 22.789], [0.312, 8.45, 18.484], [0.477, 9.976, 17.114], [0.449, 1.974, 23.171], [2.28, 0.554, 17.584], [0.448, 0.64, 19.541], [0.01, 1.612, 17.088], [5.705, 7.27, 21.2], [3.754, 4.393, 15.763], [9.508, 5.818, 17.408], [2.17, 6.117, 17.45], [8.088, 7.97, 17.314], [9.357, 2.874, 15.185], [3.956, 7.224, 23.152], [7.931, 6.203, 14.99], [4.166, 10.205, 17.537], [2.203, 9.992, 21.405], [10.07, 9.029, 15.531], [3.999, 1.058, 19.516], [3.953, 5.856, 21.679], [9.368, 7.235, 15.898], [5.052, 1.626, 17.234], [2.118, 5.183, 14.594], [6.523, 8.506, 14.169], [6.58, 9.58, 13.111], [2.937, 0.634, 13.771], [8.854, -0.046, 17.742], [9.15, 4.696, 13.78], [5.681, 4.035, 18.467], [4.82, 1.73, 13.884], [8.28, 3.034, 16.262], [1.39, 1.432, 14.983], [5.166, 2.881, 15.558], [3.568, 8.829, 18.802], [0.803, 3.717, 13.625], [1.986, 8.623, 16.521], [5.509, 5.688, 13.342], [2.031, 1.687, 12.22], [6.244, 1.912, 12.28], [0.462, 7.886, 13.057]]}, "run_times": ["melt and quench of 2 cells with the learned potential PET-MAD, 64 runs (163 atoms): 2,660 to 5,688 s each on 4 vCPUs (AMD EPYC, Intel Xeon).", "r²SCAN relaxation, 128 runs (163 atoms): 134 to 571 s each on 16 vCPUs (AMD EPYC, Intel Xeon).", "HSE06 single point, 4 runs (163 atoms): 427 to 854 s each on 16 vCPUs (AMD EPYC, Intel Xeon)."]}